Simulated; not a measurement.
{"formula": "Ba3Zn2Sn7", "space_group": "Cmmm", "property": "relaxed structure and formation energy", "method": {"name": "r²SCAN", "program": "dft", "known_error": "On alloys and other crystals with few anions or none in our tests, it missed measured formation enthalpies by 0.05 eV per atom and volumes by 1.5% on average. Its competing phases and elements may have used any of our builds. Put on one zero, their energies agreed within 0.13 meV per atom in nine of ten, but about one magnetic run in fifty ended in another state."}, "notes": ["A learned potential took the relaxation's first steps, and DFT finished it. No distortion of lower symmetry was looked for, except any that an order of spins or orbitals brings, so the crystal may be unstable against one.", "The values with spin–orbit coupling rest on a further run, with no atom moved. All the others leave it out.", "The hull is built from a list of measured and predicted phases of these elements, in the same method. Most of those were relaxed by a learned potential and then loosely by DFT, which in a few left the potential's cell as it was.", "The states at the Fermi level are averaged over about 0.1 eV.", "A label such as Ba1 counts that element's sites, in the structure's order.", "The formation energy is relative to bcc Ba, hcp Zn and grey Sn.", "Our list of phases has no other structure of this formula, so none was compared.", "r²SCAN puts grey tin, the reference for Sn, about 0.1 eV per atom too far below white tin, the metal (against the real difference in Mehl et al., arXiv:2010.07168). So a metal's formation energy can be about 0.1 eV too high for each Sn atom, as our fit to measured intermetallics also finds, with a wide scatter. That changes its energy above the hull only where elemental Sn is a competing phase."], "values": {"formation_energy_eV_per_atom": -0.448, "energy_above_hull_meV_per_atom": 95, "cohesive_energy_eV_per_atom": 3.1, "band_gap_eV": 0.0, "states_at_fermi_level_per_eV_per_atom": 0.36, "unenhanced_sommerfeld_coefficient_mJ_per_K2_per_mol_of_atoms": 0.84, "density_g_per_cm3": 6.38, "volume_Å3_per_atom": 29.79, "magnetic_order": "none", "formation_energy_with_spin_orbit_eV_per_atom": -0.45, "band_gap_with_spin_orbit_eV": 0.0, "states_at_fermi_level_with_spin_orbit_per_eV_per_atom": 0.36, "dimensions_of_bonding": 3, "is_polar": false, "nearest_neighbours_Å": {"Zn–Sn": 2.68, "Ba–Sn": 3.47}, "neighbours": {"Ba1": "12 Sn (4 at 3.47, 4 at 3.52 and 4 at 3.56 Å)", "Ba2": "10 Sn (4 at 3.69, 2 at 3.74 and 4 at 3.77 Å) and 4 Zn at 3.76 Å", "Zn": "5 Sn (1 at 2.68, 2 at 2.78 and 2 at 2.87 Å) and 4 Ba at 3.76 Å", "Sn1": "4 Ba at 3.47 Å and 8 Sn (4 at 3.50 and 4 at 3.58 Å) [cuboctahedron]", "Sn2": "1 Zn at 2.68 Å, 2 Sn at 2.88 Å and 6 Ba (4 at 3.69 and 2 at 3.77 Å)", "Sn3 and Sn4": "2 Zn at 2.78 to 2.87 Å (120 to 121° apart), 6 Sn at 3.47 to 3.58 Å and 4 Ba at 3.52 to 3.77 Å [distorted cuboctahedron]"}, "lowest_mixture_of_other_formulas": [{"formula": "BaSn2", "space_group": "P-3m1", "share_of_atoms": 0.5, "formation_energy_eV_per_atom": -0.696, "structure_is_from": "the Materials Project"}, {"formula": "BaZn2Sn2", "space_group": "P4/nmm", "share_of_atoms": 0.417, "formation_energy_eV_per_atom": -0.467, "structure_is_from": "the Materials Project"}, {"formula": "Sn", "share_of_atoms": 0.083}], "energy_above_that_mixture_meV_per_atom": 95}, "structure": {"cell": {"a": 4.822, "b": 29.668, "c": 4.997}, "sites": [["Ba", "2a", 0, 0, 0], ["Ba", "4j", 0, 0.3183, 0.5], ["Zn", "4i", 0, 0.133, 0], ["Sn", "2c", 0.5, 0, 0.5], ["Sn", "4i", 0, 0.2233, 0], ["Sn", "4i", 0, 0.4135, 0], ["Sn", "4j", 0, 0.0854, 0.5]], "relaxed_in": "r²SCAN", "before_relaxation": {"source": "a calculated one from the Alexandria database", "space_group": "Cmmm", "cell": {"a": 4.85, "b": 30.058, "c": 4.989}, "sites": [["Ba", "2a", 0, 0, 0], ["Ba", "4j", 0, 0.3173, 0.5], ["Zn", "4i", 0, 0.1336, 0], ["Sn", "2c", 0.5, 0, 0.5], ["Sn", "4i", 0, 0.2235, 0], ["Sn", "4i", 0, 0.4139, 0], ["Sn", "4j", 0, 0.086, 0.5]]}}, "notes_on_the_results": {"notes": ["No lower state came from starting with parallel or opposed spins."]}, "run_times": {"relaxation_and_ground_state": ["The learned potential PET-MAD, first guess at the structure, which DFT may not use (12 atoms): 10 s on 4 vCPUs (AMD EPYC).", "r²SCAN single point, 6 runs (12 atoms): from 14 s (100 k-points, light settings) to 46 s (100 k-points, spin-polarised, light settings) on 4 vCPUs (Intel Xeon), summing to 2.7 min.", "r²SCAN single point, 5 runs: from 14 s (12 atoms, 240 k-points) to 25 s (24 atoms, 50 k-points, spin-polarised, light settings) on 16 vCPUs (Intel Xeon), summing to 98 s.", "r²SCAN relaxation (12 atoms, 120 k-points, 5 steps): 15 s on 16 vCPUs (Intel Xeon).", "r²SCAN single point with band energies (12 atoms, 120 k-points, bands at 150 k-points): 21 s on 16 vCPUs (Intel Xeon).", "r²SCAN single point with density of states (12 atoms, 72 k-points, 576-point k-mesh for the density of states): 16 s on 16 vCPUs (Intel Xeon).", "r²SCAN+SOC single point with density of states (12 atoms, 72 k-points, 576-point k-mesh for the density of states): 98 s on 16 vCPUs (Intel Xeon).", "Together these used 78 vCPU-minutes."]}}